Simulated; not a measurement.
{"formula": "MgRhSb", "space_group": "Pnma", "property": "electric field gradients and quadrupole couplings", "method": {"name": "r²SCAN", "program": "dft", "known_error": "In our tests on 74 crystals, 83 quadrupole couplings of various elements lay typically 10% from the measured ones, and within 25% four times in five, though small ones can be far off."}, "notes": ["The gradients are for atoms at rest. Vzz is the tensor's principal value of largest size. A coupling is the size of eQVzz/h, for the isotope's tabulated quadrupole moment Q (Stone, IAEA, INDC(NDS)-0833, 2021).", "Spin–orbit coupling is left out, which can move the gradients at and beside Sb. In our tests it moved some heavy elements' by next to nothing, and Bi's in Bi₂Se₃ by over half."], "caution": "Some of these results are doubtful; see the notes after them.", "structure": {"cell": {"a": 7.042, "b": 4.532, "c": 7.279}, "sites": [["Mg", "4c", 0.0237, 0.25, 0.2064], ["Rh", "4c", 0.3605, 0.25, 0.9507], ["Sb", "4c", 0.2269, 0.25, 0.6107]], "relaxed_in": "r²SCAN", "starting_structure": "a calculated one from the Alexandria database"}, "values": {"sites": {"Mg": {"Vzz_1e21_V_per_m2": -1.54, "asymmetry": 0.7, "isotope": "25Mg", "quadrupole_coupling_size_MHz": 7.39, "highest_NQR_line_MHz": 2.06}, "Rh": {"Vzz_1e21_V_per_m2": 6.46, "asymmetry": 0.53}, "Sb": {"Vzz_1e21_V_per_m2": 9.38, "asymmetry": 0.43, "Vzz_axis": "at 49° to its shortest bond (to Rh)", "isotope": "121Sb", "quadrupole_coupling_size_MHz": 123, "highest_NQR_line_MHz": 35.7}}}, "ground_state": {"method": "r²SCAN", "program": "dft", "energy_above_hull_meV_per_atom": 88, "magnetic_order": "none"}, "notes_on_the_results": {"notes": ["By Löwdin's projections, Sb's p orbital along the axis of Vzz holds 1.31 electrons, and the two across it 1.32 each on average. These counts move charge from anions to cations, so they compare only between sites with like neighbours, and to about 0.03 electron. In our tests an imbalance of under 0.2 electron followed the gradient poorly.", "At Mg and Rh, a coarser mesh of k-points may change the gradient by up to a quarter, or by 0.04 × 10²¹ V/m² where it is small.", "The remaining notes are on the crystal's structure and ground state.", "Another structure of this formula, one from OQMD in space group F-43m, lies 57 meV per atom below the crystal."]}, "run_times": {"this_property": ["r²SCAN single point with electric field gradients, 2 runs (12 atoms): 17 s (400 k-points) and 19 s (840 k-points) on 16 vCPUs (Intel Xeon).", "r²SCAN single point (12 atoms, 400 k-points): 17 s on 16 vCPUs (Intel Xeon).", "Together these used 14 vCPU-minutes."]}}